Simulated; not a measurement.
{"material": "amorphous Nb₁O₁.₅₂N₀.₆₅ on Ge", "family": "amorphous insulators on silicon, germanium and other cubic channels", "design": {"channel": "Ge", "host": "Nb", "guest": null, "share": 0.1, "nitrogen": 0.3}, "what": "one periodic stack of amorphous Nb₁O₁.₅₂N₀.₆₅ and Ge(001), with two interfaces", "formula": "Nb40Ge88N30O71", "method": "A stack is periodic, with two abrupt interfaces on Ge(001), and has no native oxide, interlayer, hydrogen or fixed charge. The insulator has just enough extra anions to take the electrons of the faces' cut bonds. The insulator was melted and quenched between the faces by the learned potential PET-MAD, with every mass set to 25 u, under restraints that keep the channel whole, its back bonds free of anions, the anions apart and the film unpolarised. Then r²SCAN relaxed it for up to about eight steps at one k-point, with the channel's inner planes held, and lined up the two sides by the potentials at their atoms. The insulator's edges are medians over 6 cells of the glass alone, which PET-MAD quenched and r²SCAN relaxed. They are from PBE0 with 1/ε∞ of exact exchange, in one snapshot of PET-MAD's zero-point and 300 K vibrations. The channel's edges are HSE06's at r²SCAN's lattice, with the valence edge raised as spin–orbit coupling raises r²SCAN's. The code is our DFT code, but for the channel's lattice and spin–orbit shift and the glass's ε∞, which are VASP's.", "check_against_measurements": {"summary": "This method failed its check, against internal photoemission from one group on 12 channels and photoemission from seven groups on silicon. Between channels, a change in the insulator's conduction edge over the channel's valence edge was 0.68 eV off (root mean square), where 0.5 was allowed and predicting no change gives 0.70. A change of insulator was 0.69 eV off for electrons, against 0.64, and 0.87 for holes, against 0.92. Without silica, both were about twice as far off as predicting no change. Against internal photoemission, the conduction edges of insulators other than silica lay 0.5 eV too low on silicon, on average, and 0.5 eV too high on germanium. Barriers for holes were 0.7 eV too high on average, and Al₂O₃'s and HfO₂'s on silicon 0.9 to 2.3 eV too high. Nine of the alloy channels weren't compared, SiGe among them. The channel's gap, which the barrier for electrons subtracts, is unchecked, as are the density, the permittivity and the bonds.", "properties": {}}, "caveats": ["The potential feels no long-range field, and it sets where the ions near the interface end up, and so the interface's dipole. Melting eight pairs again in r²SCAN moved their mean barriers by up to 0.7 eV, and the standard errors leave that out.", "A stack has a gap if r²SCAN gives it over 0.3 eV at its one k-point. The others are averaged in, and the mean is unsound if they are the majority.", "By our own rule, a cell is partly crystallised if its cations' strongest Bragg peak is over half a perfect crystal's. Glassy ones have 0.15 to 0.4 of it, and some lie between.", "The hybrid's gaps of these glasses can miss those of real films by about 2 eV either way. Silica's is 9.9 eV against a measured 8.9 (Afanas'ev and Stesmans, 2000)."], "this_stack": {"electron_barrier_ev": 0.57, "hole_barrier_ev": 2.416, "r2scan_gap_at_one_k_point_ev": 0.667}, "mean_of_all_stacks": {"electron_barrier_ev": 0.713, "hole_barrier_ev": 2.273, "percent_with_a_gap": 90.0}, "partly_crystallised": false, "strongest_bragg_peak_of_the_cations": 0.193, "mean_atom_of_the_channel_faces": {"bonds_to_insulator_anions": 2.125, "bonds_to_insulator_cations": 0.188, "bonds_along_the_face": 0.0, "share_with_under_four_bonds": 0.0}, "largest_force_left_ev_angstrom": 0.08, "quench_ps": 14.1, "structure_from_learned_potential": {"lattice_angstrom": [[11.361, 0.0, 0.0], [0.0, 11.361, 0.0], [0.0, 0.0, 34.483]], "sites_fractional": [["Ge", 0.0213, 0.0321, 0.4162], ["Ge", 0.2204, 0.2529, 0.4074], ["Ge", 0.9974, 0.4841, 0.4058], ["Ge", 0.2812, 0.7716, 0.4132], ["Ge", 0.4695, 0.9976, 0.4104], ["Ge", 0.7991, 0.287, 0.4226], ["Ge", 0.5094, 0.5246, 0.4216], ["Ge", 0.7226, 0.7195, 0.4075], ["Ge", 0.1191, 0.3755, 0.3611], ["Ge", 0.3652, 0.1342, 0.3695], ["Ge", 0.126, 0.8781, 0.3758], ["Ge", 0.3826, 0.6268, 0.3714], ["Ge", 0.6317, 0.3794, 0.3801], ["Ge", 0.8712, 0.1326, 0.3748], ["Ge", 0.6193, 0.8797, 0.3725], ["Ge", 0.8702, 0.6174, 0.3688], ["Ge", 0.9922, 0.2429, 0.3276], ["Ge", 0.2458, 0.9994, 0.3302], ["Ge", 0.0, 0.7515, 0.3323], ["Ge", 0.2557, 0.5048, 0.3289], ["Ge", 0.5058, 0.2564, 0.3332], ["Ge", 0.7503, 0.0018, 0.3323], ["Ge", 0.502, 0.7525, 0.3294], ["Ge", 0.7439, 0.494, 0.3301], ["Ge", 0.125, 0.125, 0.2883], ["Ge", 0.375, 0.375, 0.2883], ["Ge", 0.125, 0.625, 0.2883], ["Ge", 0.375, 0.875, 0.2883], ["Ge", 0.625, 0.125, 0.2883], ["Ge", 0.875, 0.375, 0.2883], ["Ge", 0.625, 0.625, 0.2883], ["Ge", 0.875, 0.875, 0.2883], ["Ge", 0.0, 0.0, 0.2471], ["Ge", 0.25, 0.25, 0.2471], ["Ge", 0.0, 0.5, 0.2471], ["Ge", 0.25, 0.75, 0.2471], ["Ge", 0.5, 0.0, 0.2471], ["Ge", 0.75, 0.25, 0.2471], ["Ge", 0.5, 0.5, 0.2471], ["Ge", 0.75, 0.75, 0.2471], ["Ge", 0.125, 0.375, 0.2059], ["Ge", 0.375, 0.125, 0.2059], ["Ge", 0.125, 0.875, 0.2059], ["Ge", 0.375, 0.625, 0.2059], ["Ge", 0.625, 0.375, 0.2059], ["Ge", 0.875, 0.125, 0.2059], ["Ge", 0.625, 0.875, 0.2059], ["Ge", 0.875, 0.625, 0.2059], ["Ge", 0.0, 0.25, 0.1647], ["Ge", 0.25, 0.0, 0.1647], ["Ge", 0.0, 0.75, 0.1647], ["Ge", 0.25, 0.5, 0.1647], ["Ge", 0.5, 0.25, 0.1647], ["Ge", 0.75, 0.0, 0.1647], ["Ge", 0.5, 0.75, 0.1647], ["Ge", 0.75, 0.5, 0.1647], ["Ge", 0.125, 0.125, 0.1235], ["Ge", 0.375, 0.375, 0.1235], ["Ge", 0.125, 0.625, 0.1235], ["Ge", 0.375, 0.875, 0.1235], ["Ge", 0.625, 0.125, 0.1235], ["Ge", 0.875, 0.375, 0.1235], ["Ge", 0.625, 0.625, 0.1235], ["Ge", 0.875, 0.875, 0.1235], ["Ge", 0.9936, 0.0065, 0.0789], ["Ge", 0.242, 0.2546, 0.083], ["Ge", 0.9979, 0.5006, 0.0829], ["Ge", 0.2481, 0.7518, 0.0839], ["Ge", 0.506, 0.0035, 0.0821], ["Ge", 0.7454, 0.2519, 0.0782], ["Ge", 0.497, 0.5074, 0.0825], ["Ge", 0.7445, 0.7595, 0.0823], ["Ge", 0.132, 0.3909, 0.0403], ["Ge", 0.3748, 0.1333, 0.0451], ["Ge", 0.1265, 0.8728, 0.0419], ["Ge", 0.3786, 0.6391, 0.0425], ["Ge", 0.6152, 0.3891, 0.0382], ["Ge", 0.8713, 0.1315, 0.0319], ["Ge", 0.6493, 0.9036, 0.0388], ["Ge", 0.8707, 0.6314, 0.0449], ["Ge", 0.9833, 0.296, 0.9963], ["Ge", 0.2768, 0.9829, 0.0063], ["Ge", 0.0317, 0.71, 0.0042], ["Ge", 0.2538, 0.5306, 0.994], ["Ge", 0.4417, 0.3035, 0.0044], ["Ge", 0.7924, 0.9819, 0.9785], ["Ge", 0.5016, 0.7885, 0.0052], ["Ge", 0.7645, 0.5032, 0.9985], ["O", 0.3621, 0.2436, 0.8259], ["Nb", 0.958, 0.5756, 0.7126], ["N", 0.5349, 0.7307, 0.9561], ["O", 0.3789, 0.2639, 0.6171], ["Nb", 0.6626, 0.7715, 0.9153], ["Nb", 0.6948, 0.6755, 0.4931], ["O", 0.582, 0.4465, 0.556], ["O", 0.5758, 0.8133, 0.8232], ["O", 0.8586, 0.9011, 0.819], ["Nb", 0.9447, 0.7002, 0.6135], ["O", 0.841, 0.1722, 0.8831], ["O", 0.378, 0.1319, 0.5571], ["O", 0.146, 0.9188, 0.7556], ["O", 0.5426, 0.1565, 0.8785], ["O", 0.7445, 0.8416, 0.9566], ["N", 0.625, 0.6261, 0.4382], ["Nb", 0.0402, 0.459, 0.8076], ["Nb", 0.747, 0.4858, 0.5601], ["O", 0.6225, 0.9421, 0.6797], ["O", 0.3752, 0.8877, 0.4297], ["O", 0.7717, 0.0487, 0.5207], ["N", 0.9187, 0.4929, 0.7697], ["O", 0.6936, 0.9845, 0.4553], ["Nb", 0.1541, 0.6608, 0.8629], ["Nb", 0.4729, 0.1158, 0.821], ["O", 0.4904, 0.0943, 0.4516], ["Nb", 0.6639, 0.8336, 0.6396], ["O", 0.0189, 0.7046, 0.7379], ["O", 0.3029, 0.7294, 0.8836], ["O", 0.3206, 0.9272, 0.5984], ["O", 0.1112, 0.037, 0.9011], ["O", 0.597, 0.6192, 0.8908], ["O", 0.103, 0.5726, 0.43], ["Nb", 0.2129, 0.3614, 0.7323], ["Nb", 0.1416, 0.5159, 0.5536], ["O", 0.3148, 0.6219, 0.9545], ["O", 0.9629, 0.3424, 0.8373], ["O", 0.1358, 0.2885, 0.8836], ["N", 0.8822, 0.4368, 0.9038], ["O", 0.7093, 0.0763, 0.9446], ["N", 0.8107, 0.6799, 0.8845], ["Nb", 0.1686, 0.9647, 0.618], ["Nb", 0.4427, 0.5082, 0.5201], ["O", 0.1698, 0.3814, 0.585], ["Nb", 0.1428, 0.7623, 0.775], ["N", 0.9739, 0.6248, 0.6594], ["O", 0.7597, 0.8094, 0.5216], ["O", 0.5079, 0.2536, 0.9605], ["O", 0.2679, 0.693, 0.457], ["Nb", 0.1782, 0.159, 0.9271], ["O", 0.5199, 0.9645, 0.524], ["N", 0.7361, 0.2355, 0.468], ["Nb", 0.515, 0.2659, 0.574], ["Nb", 0.7193, 0.5155, 0.8832], ["O", 0.3427, 0.4579, 0.7553], ["O", 0.7681, 0.5847, 0.9522], ["Nb", 0.6947, 0.9156, 0.8085], ["O", 0.8201, 0.8267, 0.6235], ["O", 0.1998, 0.0861, 0.9752], ["O", 0.9595, 0.2086, 0.5039], ["O", 0.5892, 0.538, 0.7632], ["Nb", 0.6159, 0.5871, 0.6983], ["O", 0.4788, 0.6755, 0.7184], ["O", 0.2292, 0.7901, 0.8219], ["O", 0.5442, 0.6458, 0.5172], ["N", 0.1477, 0.3598, 0.7838], ["N", 0.3964, 0.9743, 0.8263], ["Nb", 0.4238, 0.5968, 0.7629], ["Nb", 0.8181, 0.9096, 0.4803], ["O", 0.4182, 0.6639, 0.8119], ["O", 0.1778, 0.2355, 0.5198], ["O", 0.8188, 0.3386, 0.5579], ["O", 0.9636, 0.9737, 0.4606], ["Nb", 0.0709, 0.3138, 0.4782], ["N", 0.3807, 0.8827, 0.9822], ["O", 0.6525, 0.0679, 0.826], ["Nb", 0.2293, 0.0237, 0.7203], ["N", 0.1986, 0.5106, 0.84], ["O", 0.3297, 0.1819, 0.9114], ["N", 0.7799, 0.5839, 0.7182], ["O", 0.557, 0.4428, 0.6819], ["O", 0.56, 0.8569, 0.5972], ["O", 0.1932, 0.8408, 0.9427], ["O", 0.6539, 0.946, 0.7573], ["Nb", 0.2442, 0.2354, 0.5672], ["N", 0.3894, 0.9735, 0.7192], ["O", 0.5528, 0.0983, 0.6004], ["O", 0.8094, 0.5947, 0.595], ["Nb", 0.7005, 0.0748, 0.8904], ["Nb", 0.3729, 0.7654, 0.9375], ["Nb", 0.5386, 0.0305, 0.7207], ["Nb", 0.9509, 0.297, 0.8901], ["O", 0.5285, 0.1726, 0.6888], ["O", 0.9675, 0.7405, 0.9553], ["N", 0.4196, 0.488, 0.466], ["N", 0.9398, 0.364, 0.4379], ["O", 0.0294, 0.2522, 0.945], ["N", 0.7798, 0.5484, 0.5115], ["N", 0.0463, 0.6286, 0.5746], ["O", 0.937, 0.9778, 0.956], ["O", 0.1514, 0.1139, 0.5926], ["Nb", 0.9513, 0.5589, 0.9435], ["O", 0.5093, 0.1298, 0.7684], ["N", 0.7095, 0.916, 0.8827], ["N", 0.6319, 0.6824, 0.655], ["O", 0.3362, 0.3461, 0.6895], ["N", 0.8961, 0.4231, 0.9812], ["O", 0.0719, 0.5826, 0.9034], ["Nb", 0.9027, 0.7541, 0.8452], ["O", 0.2615, 0.6821, 0.7529], ["N", 0.6053, 0.2071, 0.5298], ["N", 0.0332, 0.6618, 0.8174], ["N", 0.0948, 0.5709, 0.9826], ["Nb", 0.0483, 0.8844, 0.9261], ["Nb", 0.2263, 0.5303, 0.4676], ["Nb", 0.7625, 0.5598, 0.7773], ["O", 0.592, 0.3214, 0.6185], ["O", 0.0577, 0.8478, 0.6106], ["Nb", 0.4714, 0.3042, 0.6621], ["O", 0.6276, 0.3778, 0.9012], ["N", 0.1747, 0.9931, 0.671], ["O", 0.2071, 0.1882, 0.7292], ["N", 0.3767, 0.405, 0.8888], ["Nb", 0.4691, 0.9848, 0.5766], ["O", 0.3283, 0.3915, 0.9809], ["O", 0.7839, 0.7063, 0.7968], ["Nb", 0.485, 0.2921, 0.9088], ["Nb", 0.8012, 0.2138, 0.5173], ["O", 0.1141, 0.1543, 0.4334], ["O", 0.0921, 0.4516, 0.7103], ["Nb", 0.2654, 0.3582, 0.8539], ["N", 0.2146, 0.3594, 0.4478], ["Nb", 0.4117, 0.8118, 0.8426], ["O", 0.387, 0.3544, 0.5471], ["N", 0.0853, 0.4644, 0.5022], ["N", 0.286, 0.5678, 0.5258], ["Nb", 0.5969, 0.08, 0.4933], ["N", 0.0297, 0.8097, 0.8777], ["O", 0.7297, 0.4866, 0.8304], ["O", 0.4869, 0.8322, 0.8934], ["N", 0.7994, 0.7699, 0.4509]]}, "structure_after_r2scan": {"lattice_angstrom": [[11.361, 0.0, 0.0], [0.0, 11.361, 0.0], [0.0, 0.0, 34.483]], "sites_fractional": [["Ge", 0.0247, 0.0252, 0.4143], ["Ge", 0.221, 0.2472, 0.4046], ["Ge", 0.9965, 0.4789, 0.4045], ["Ge", 0.2827, 0.7645, 0.4122], ["Ge", 0.4682, 0.988, 0.408], ["Ge", 0.7999, 0.2773, 0.4208], ["Ge", 0.514, 0.5219, 0.4197], ["Ge", 0.7249, 0.7171, 0.4062], ["Ge", 0.1186, 0.3729, 0.3599], ["Ge", 0.3681, 0.13, 0.3687], ["Ge", 0.129, 0.8735, 0.3754], ["Ge", 0.3845, 0.6229, 0.3708], ["Ge", 0.6348, 0.3764, 0.3801], ["Ge", 0.8744, 0.1265, 0.3742], ["Ge", 0.6225, 0.8769, 0.3723], ["Ge", 0.8708, 0.6153, 0.3682], ["Ge", 0.9911, 0.2407, 0.3266], ["Ge", 0.2456, 0.9978, 0.3295], ["Ge", 0.0005, 0.7504, 0.3314], ["Ge", 0.2554, 0.5037, 0.3281], ["Ge", 0.5069, 0.2554, 0.3323], ["Ge", 0.7501, 0.0006, 0.3311], ["Ge", 0.5025, 0.7517, 0.329], ["Ge", 0.7438, 0.4927, 0.3293], ["Ge", 0.125, 0.125, 0.2883], ["Ge", 0.375, 0.375, 0.2883], ["Ge", 0.125, 0.625, 0.2883], ["Ge", 0.375, 0.875, 0.2883], ["Ge", 0.625, 0.125, 0.2883], ["Ge", 0.875, 0.375, 0.2883], ["Ge", 0.625, 0.625, 0.2883], ["Ge", 0.875, 0.875, 0.2883], ["Ge", 0.0, 0.0, 0.2471], ["Ge", 0.25, 0.25, 0.2471], ["Ge", 0.0, 0.5, 0.2471], ["Ge", 0.25, 0.75, 0.2471], ["Ge", 0.5, 0.0, 0.2471], ["Ge", 0.75, 0.25, 0.2471], ["Ge", 0.5, 0.5, 0.2471], ["Ge", 0.75, 0.75, 0.2471], ["Ge", 0.125, 0.375, 0.2059], ["Ge", 0.375, 0.125, 0.2059], ["Ge", 0.125, 0.875, 0.2059], ["Ge", 0.375, 0.625, 0.2059], ["Ge", 0.625, 0.375, 0.2059], ["Ge", 0.875, 0.125, 0.2059], ["Ge", 0.625, 0.875, 0.2059], ["Ge", 0.875, 0.625, 0.2059], ["Ge", 0.0, 0.25, 0.1647], ["Ge", 0.25, 0.0, 0.1647], ["Ge", 0.0, 0.75, 0.1647], ["Ge", 0.25, 0.5, 0.1647], ["Ge", 0.5, 0.25, 0.1647], ["Ge", 0.75, 0.0, 0.1647], ["Ge", 0.5, 0.75, 0.1647], ["Ge", 0.75, 0.5, 0.1647], ["Ge", 0.125, 0.125, 0.1235], ["Ge", 0.375, 0.375, 0.1235], ["Ge", 0.125, 0.625, 0.1235], ["Ge", 0.375, 0.875, 0.1235], ["Ge", 0.625, 0.125, 0.1235], ["Ge", 0.875, 0.375, 0.1235], ["Ge", 0.625, 0.625, 0.1235], ["Ge", 0.875, 0.875, 0.1235], ["Ge", 0.9943, 0.0026, 0.079], ["Ge", 0.2458, 0.2502, 0.0837], ["Ge", 0.0005, 0.4974, 0.0824], ["Ge", 0.2489, 0.7499, 0.084], ["Ge", 0.5096, 0.0002, 0.0823], ["Ge", 0.748, 0.246, 0.0775], ["Ge", 0.501, 0.5031, 0.0826], ["Ge", 0.7458, 0.7571, 0.0823], ["Ge", 0.1347, 0.3809, 0.0409], ["Ge", 0.3764, 0.1272, 0.0455], ["Ge", 0.1252, 0.8695, 0.0409], ["Ge", 0.377, 0.6319, 0.0437], ["Ge", 0.6198, 0.3836, 0.0373], ["Ge", 0.8748, 0.1225, 0.0303], ["Ge", 0.6487, 0.8969, 0.0376], ["Ge", 0.8726, 0.6287, 0.0444], ["Ge", 0.9901, 0.284, 0.9971], ["Ge", 0.2787, 0.9768, 0.0072], ["Ge", 0.0293, 0.7069, 0.0024], ["Ge", 0.2528, 0.5172, 0.9983], ["Ge", 0.4469, 0.2932, 0.0049], ["Ge", 0.7945, 0.9758, 0.9757], ["Ge", 0.4914, 0.7836, 0.0089], ["Ge", 0.7788, 0.4942, 0.9983], ["O", 0.3676, 0.2245, 0.8251], ["Nb", 0.9668, 0.5453, 0.7092], ["N", 0.5272, 0.7251, 0.9597], ["O", 0.3851, 0.2364, 0.614], ["Nb", 0.6352, 0.7661, 0.9202], ["Nb", 0.6992, 0.6645, 0.4914], ["O", 0.5861, 0.4296, 0.5537], ["O", 0.5853, 0.7698, 0.8267], ["O", 0.842, 0.8736, 0.8184], ["Nb", 0.9478, 0.6793, 0.6107], ["O", 0.8504, 0.1524, 0.8808], ["O", 0.3836, 0.1114, 0.5526], ["O", 0.1557, 0.8887, 0.7505], ["O", 0.5468, 0.153, 0.8782], ["O", 0.7412, 0.8356, 0.9553], ["N", 0.6257, 0.6267, 0.4372], ["Nb", 0.0547, 0.4286, 0.8046], ["Nb", 0.751, 0.4695, 0.5562], ["O", 0.6308, 0.9108, 0.6804], ["O", 0.3757, 0.8806, 0.4292], ["O", 0.7823, 0.0353, 0.5187], ["N", 0.9289, 0.4594, 0.7665], ["O", 0.7025, 0.9692, 0.4535], ["Nb", 0.167, 0.6281, 0.8591], ["Nb", 0.4843, 0.1006, 0.8184], ["O", 0.4959, 0.0841, 0.4491], ["Nb", 0.666, 0.8082, 0.6379], ["O", 0.0332, 0.6724, 0.7341], ["O", 0.3082, 0.7011, 0.8815], ["O", 0.3226, 0.9037, 0.5913], ["O", 0.1165, 0.0281, 0.8994], ["O", 0.6297, 0.6177, 0.8936], ["O", 0.1052, 0.5644, 0.429], ["Nb", 0.2207, 0.3324, 0.727], ["Nb", 0.1512, 0.4944, 0.5521], ["O", 0.3141, 0.6118, 0.956], ["O", 0.9714, 0.3235, 0.8361], ["O", 0.1364, 0.2797, 0.8851], ["N", 0.8915, 0.4149, 0.905], ["O", 0.7097, 0.0722, 0.9433], ["N", 0.8565, 0.6329, 0.8759], ["Nb", 0.1735, 0.9413, 0.6123], ["Nb", 0.4485, 0.4937, 0.518], ["O", 0.181, 0.3598, 0.5833], ["Nb", 0.1578, 0.7315, 0.7703], ["N", 0.9726, 0.6036, 0.6574], ["O", 0.7702, 0.7934, 0.5204], ["O", 0.5065, 0.2374, 0.961], ["O", 0.2682, 0.685, 0.4562], ["Nb", 0.1817, 0.1495, 0.9257], ["O", 0.5347, 0.9494, 0.5204], ["N", 0.7384, 0.219, 0.4661], ["Nb", 0.5202, 0.2463, 0.5704], ["Nb", 0.7435, 0.5001, 0.8819], ["O", 0.3505, 0.4222, 0.753], ["O", 0.7891, 0.5781, 0.9523], ["Nb", 0.6815, 0.899, 0.8151], ["O", 0.8204, 0.8052, 0.6216], ["O", 0.2168, 0.0781, 0.9723], ["O", 0.9643, 0.197, 0.4998], ["O", 0.5982, 0.4978, 0.7613], ["Nb", 0.6242, 0.556, 0.6958], ["O", 0.4889, 0.6415, 0.7177], ["O", 0.2459, 0.7649, 0.8177], ["O", 0.5512, 0.6321, 0.5161], ["N", 0.1497, 0.3284, 0.7773], ["N", 0.4242, 0.948, 0.8253], ["Nb", 0.4371, 0.5581, 0.7616], ["Nb", 0.829, 0.8959, 0.4795], ["O", 0.4265, 0.6337, 0.8093], ["O", 0.1825, 0.2204, 0.5164], ["O", 0.827, 0.3241, 0.5555], ["O", 0.9714, 0.9642, 0.4588], ["Nb", 0.072, 0.3048, 0.475], ["N", 0.3754, 0.8722, 0.9831], ["O", 0.6594, 0.0677, 0.8248], ["Nb", 0.2369, 0.9954, 0.7159], ["N", 0.207, 0.4757, 0.8395], ["O", 0.3281, 0.1915, 0.9046], ["N", 0.7873, 0.5515, 0.7158], ["O", 0.567, 0.4111, 0.6799], ["O", 0.5608, 0.8367, 0.5961], ["O", 0.1972, 0.8309, 0.9387], ["O", 0.639, 0.923, 0.7622], ["Nb", 0.2499, 0.214, 0.5632], ["N", 0.3966, 0.9446, 0.7182], ["O", 0.555, 0.0747, 0.5975], ["O", 0.814, 0.5791, 0.5908], ["Nb", 0.7013, 0.0697, 0.8892], ["Nb", 0.3575, 0.754, 0.9374], ["Nb", 0.5458, 0.0017, 0.72], ["Nb", 0.9587, 0.2767, 0.8892], ["O", 0.5334, 0.1431, 0.687], ["O", 0.974, 0.7336, 0.952], ["N", 0.4234, 0.4804, 0.4639], ["N", 0.9408, 0.3558, 0.4363], ["O", 0.0357, 0.2361, 0.9459], ["N", 0.7819, 0.5313, 0.5074], ["N", 0.0569, 0.6047, 0.575], ["O", 0.9358, 0.9669, 0.9509], ["O", 0.1563, 0.0926, 0.5887], ["Nb", 0.9639, 0.5472, 0.9424], ["O", 0.5069, 0.1146, 0.7663], ["N", 0.6912, 0.9111, 0.8813], ["N", 0.6377, 0.6542, 0.6527], ["O", 0.3438, 0.3225, 0.6848], ["N", 0.9073, 0.4117, 0.9814], ["O", 0.0854, 0.5662, 0.9016], ["Nb", 0.9194, 0.7269, 0.8382], ["O", 0.2734, 0.6457, 0.75], ["N", 0.6153, 0.1903, 0.5285], ["N", 0.0539, 0.6351, 0.8122], ["N", 0.0973, 0.5697, 0.9812], ["Nb", 0.0481, 0.8715, 0.9213], ["Nb", 0.2303, 0.5214, 0.4656], ["Nb", 0.7744, 0.521, 0.7752], ["O", 0.5967, 0.2989, 0.6157], ["O", 0.0577, 0.8283, 0.607], ["Nb", 0.4795, 0.2739, 0.6588], ["O", 0.6446, 0.3697, 0.9061], ["N", 0.1896, 0.9641, 0.6656], ["O", 0.215, 0.1593, 0.7237], ["N", 0.4023, 0.4026, 0.8866], ["Nb", 0.475, 0.9627, 0.572], ["O", 0.3403, 0.3878, 0.9819], ["O", 0.8049, 0.6657, 0.7931], ["Nb", 0.5031, 0.288, 0.9097], ["Nb", 0.8072, 0.2001, 0.5152], ["O", 0.1172, 0.1481, 0.4311], ["O", 0.0986, 0.4225, 0.7052], ["Nb", 0.286, 0.3299, 0.8589], ["N", 0.2167, 0.3528, 0.4454], ["Nb", 0.4178, 0.7842, 0.8404], ["O", 0.393, 0.3354, 0.5436], ["N", 0.0914, 0.4551, 0.5002], ["N", 0.2933, 0.553, 0.5255], ["Nb", 0.6065, 0.068, 0.4887], ["N", 0.0359, 0.7988, 0.8729], ["O", 0.7332, 0.4576, 0.8304], ["O", 0.4769, 0.8152, 0.895], ["N", 0.8076, 0.7605, 0.4492]]}, "definitions": "The barrier for holes is the channel's valence edge less the insulator's, and that for electrons is the insulator's conduction edge less the channel's. By our own rule, the glass's valence edge passes over one filled level for every 20 anions, which in oxides usually puts it 0.2 to 0.7 eV under the highest, and with nitrogen can put it further. Its conduction edge passes over up to as many empty levels that are spread over fewer than ten atoms.", "run_times": ["r²SCAN and HSE06 on the channel's crystal in our DFT code (8 atoms): 44 s on 16 vCPUs (Intel Xeon).", "melt, quench and vibrations of the glass with PET-MAD, 6 runs (102 atoms): 967 to 1,585 s each on 4 vCPUs (AMD EPYC, Intel Xeon).", "r²SCAN relaxation of the glass in our DFT code, 6 runs (102 atoms): 136 to 446 s each on 16 vCPUs (AMD EPYC).", "levels of the glass in our DFT code, once with HSE06 and twice with dielectric-dependent PBE0, 6 runs (102 atoms): 248 to 392 s each on 16 vCPUs (AMD EPYC).", "melt and quench of the insulator on the channel with PET-MAD, 10 runs (229 atoms): 573 to 1,327 s each on 16 vCPUs (AMD EPYC, Intel Xeon).", "r²SCAN relaxation of the stack in our DFT code, 10 runs (229 atoms): 248 to 500 s each on 16 vCPUs (AMD EPYC)."]}